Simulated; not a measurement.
{"formula": "Ti4Pd5Cu", "space_group": "P4/mmm", "property": "electric field gradients and quadrupole couplings", "method": {"name": "r²SCAN", "program": "our DFT code", "known_error": "In our tests on 74 crystals, none a known magnet or with a U, 83 quadrupole couplings lay typically 10% from the measured ones, but small ones can be far off, and in four salts with nearly degenerate d orbitals Fe's Mössbauer splittings were mostly 1.6 to 3 times too large."}, "notes": ["The gradients are for atoms at rest. Vzz is the tensor's principal value of largest size. A coupling is the size of eQVzz/h, for the isotope's tabulated quadrupole moment Q (Stone, IAEA, INDC(NDS)-0833, 2021). A site's number counts its element's sites in the structure's order.", "The gradients are those of the magnetic state, whose order, uneven filling of the orbitals or slight distortion can give a site a gradient or an asymmetry that the structure's symmetry forbids. Where it makes a site's atoms differ, the largest is given. An NQR line leaves out the hyperfine field of that order, which would split it.", "The remaining notes are on the crystal's structure and ground state.", "r²SCAN can give a metal moments that are too large, or that the real one lacks, and can choose the wrong order."], "caution": "Some of these results are doubtful; see the notes after them.", "values": {"sites": {"Ti1": {"Vzz_1e21_V_per_m2": -0.95, "asymmetry": 0.0, "isotope": "49Ti", "quadrupole_coupling_size_MHz": 5.67, "highest_NQR_line_MHz": 1.22}, "Ti2": {"Vzz_1e21_V_per_m2": -0.35, "asymmetry": 0.0, "isotope": "49Ti", "quadrupole_coupling_size_MHz": 2.1, "highest_NQR_line_MHz": 0.451}, "Pd1": {"Vzz_1e21_V_per_m2": -5.41, "asymmetry": 0.0, "isotope": "105Pd", "quadrupole_coupling_size_MHz": 86.3, "highest_NQR_line_MHz": 25.9}, "Pd2": {"Vzz_1e21_V_per_m2": -6.91, "asymmetry": 0.0, "isotope": "105Pd", "quadrupole_coupling_size_MHz": 110, "highest_NQR_line_MHz": 33.1}, "Pd3": {"Vzz_1e21_V_per_m2": -5.69, "asymmetry": 0.0, "isotope": "105Pd", "quadrupole_coupling_size_MHz": 90.8, "highest_NQR_line_MHz": 27.2}, "Cu": {"Vzz_1e21_V_per_m2": 5.27, "asymmetry": 0.0, "Vzz_axis": "along c (towards a neighbouring Ti)", "isotope": "63Cu", "quadrupole_coupling_size_MHz": 28.0, "highest_NQR_line_MHz": 14.0}}}, "structure": {"cell": {"a": 3.302, "c": 13.949}, "sites": [["Ti", "2g", 0, 0, 0.1036], ["Ti", "2g", 0, 0, 0.308], ["Pd", "1c", 0.5, 0.5, 0], ["Pd", "2h", 0.5, 0.5, 0.2019], ["Pd", "2h", 0.5, 0.5, 0.4033], ["Cu", "1b", 0, 0, 0.5]], "relaxed_in": "r²SCAN", "starting_structure": "a calculated one from the Alexandria database"}, "ground_state": {"method": "r²SCAN", "program": "our DFT code", "energy_above_hull_meV_per_atom": 83, "magnetic_order": "antiferromagnetic"}, "notes_on_the_results": {"notes": ["By Löwdin's projections, Cu's d orbitals hold 9.77 electrons, and dxy + dx²−y² − (dxz + dyz)/2 − dz² is +0.07, with z along the axis of Vzz. These counts move charge from anions to cations, so they compare only between sites with like neighbours, and to about 0.03 electron. A positive imbalance makes Vzz more positive, but uneven p orbitals, which aren't counted, often outweigh it.", "The gradient at Pd1, Pd2 and Pd3 is what is left of large parts that cancel. In our repeats of gradients over 0.3 × 10²¹ V/m² that passed our other checks, our DFT code's and VASP's sizes differed by over a quarter at 3 of 36 sites of Pd and 12 of 55 of Pt.", "At Ti1, Ti2, Pd1, Pd2 and Pd3, a coarser mesh of k-points may change the gradient by up to a quarter, or by 0.04 × 10²¹ V/m² where it is small."]}, "run_times": {"this_property": ["Our DFT code, r²SCAN single point with electric field gradients, 2 runs (20 atoms, spin-polarised): 41 s (288 k-points) and 53 s (588 k-points) on 16 vCPUs (AMD EPYC).", "Our DFT code, r²SCAN single point (20 atoms, 288 k-points, spin-polarised): 37 s on 16 vCPUs (AMD EPYC).", "Together these used 35 vCPU-minutes."]}}